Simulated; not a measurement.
{"formula": "C10H24Mn2O14", "space_group": "P-1", "property": "electric field gradients and quadrupole couplings", "method": {"name": "r²SCAN+rVV10", "program": "dft", "known_error": "In our tests on 74 crystals, none a known magnet or with a U, 83 quadrupole couplings lay typically 10% from the measured ones, but small ones can be far off, and in four salts with nearly degenerate d orbitals Fe's Mössbauer splittings were mostly 1.6 to 3 times too large."}, "notes": ["The gradients are for atoms at rest. Vzz is the tensor's principal value of largest size. A coupling is the size of eQVzz/h, for the isotope's tabulated quadrupole moment Q (Stone, IAEA, INDC(NDS)-0833, 2021). A site's number counts its element's sites in the structure's order.", "The gradients are those of the magnetic state, whose order, uneven filling of the orbitals or slight distortion can give a site a gradient or an asymmetry that the structure's symmetry forbids. Where it makes a site's atoms differ, the largest is given. An NQR line leaves out the hyperfine field of that order, which would split it.", "Our tests had no ²H. Where water or a CH₃, NH₃ or NH₄ group turns, a measured coupling is an average, and can be far smaller.", "The remaining notes are on the crystal's structure and ground state.", "Without a U, the gap in r²SCAN+rVV10 of a compound with moments on an open d shell can be several times too narrow.", "r²SCAN+rVV10 can choose the wrong magnetic order, or give one to a crystal that really has none."], "caution": "Some of these results are doubtful; see the notes after them.", "values": {"sites": {"Mn": {"Vzz_1e21_V_per_m2": -2.43, "asymmetry": 0.49, "Vzz_axis": "towards a neighbouring O", "isotope": "55Mn", "quadrupole_coupling_size_MHz": 19.4, "highest_NQR_line_MHz": 5.58}, "H1": {"Vzz_1e21_V_per_m2": 2.61, "asymmetry": 0.14, "isotope": "2H", "quadrupole_coupling_size_MHz": 0.18, "highest_NQR_line_MHz": 0.142}, "H2": {"Vzz_1e21_V_per_m2": 2.84, "asymmetry": 0.13, "isotope": "2H", "quadrupole_coupling_size_MHz": 0.196, "highest_NQR_line_MHz": 0.154}, "H3": {"Vzz_1e21_V_per_m2": 3.16, "asymmetry": 0.13, "isotope": "2H", "quadrupole_coupling_size_MHz": 0.218, "highest_NQR_line_MHz": 0.171}, "H4": {"Vzz_1e21_V_per_m2": 3.15, "asymmetry": 0.13, "isotope": "2H", "quadrupole_coupling_size_MHz": 0.218, "highest_NQR_line_MHz": 0.171}, "H5": {"Vzz_1e21_V_per_m2": 2.65, "asymmetry": 0.04, "isotope": "2H", "quadrupole_coupling_size_MHz": 0.183, "highest_NQR_line_MHz": 0.14}, "H6": {"Vzz_1e21_V_per_m2": 2.66, "asymmetry": 0.06, "isotope": "2H", "quadrupole_coupling_size_MHz": 0.184, "highest_NQR_line_MHz": 0.14}, "H7": {"Vzz_1e21_V_per_m2": 3.02, "asymmetry": 0.13, "isotope": "2H", "quadrupole_coupling_size_MHz": 0.209, "highest_NQR_line_MHz": 0.164}, "H8": {"Vzz_1e21_V_per_m2": 2.78, "asymmetry": 0.05, "isotope": "2H", "quadrupole_coupling_size_MHz": 0.192, "highest_NQR_line_MHz": 0.146}, "H9": {"Vzz_1e21_V_per_m2": 2.68, "asymmetry": 0.05, "isotope": "2H", "quadrupole_coupling_size_MHz": 0.185, "highest_NQR_line_MHz": 0.141}, "H10": {"Vzz_1e21_V_per_m2": 2.7, "asymmetry": 0.02, "isotope": "2H", "quadrupole_coupling_size_MHz": 0.187, "highest_NQR_line_MHz": 0.141}, "H11": {"Vzz_1e21_V_per_m2": 2.73, "asymmetry": 0.02, "isotope": "2H", "quadrupole_coupling_size_MHz": 0.189, "highest_NQR_line_MHz": 0.142}, "H12": {"Vzz_1e21_V_per_m2": 3.04, "asymmetry": 0.14, "isotope": "2H", "quadrupole_coupling_size_MHz": 0.21, "highest_NQR_line_MHz": 0.165}, "C1": {"Vzz_1e21_V_per_m2": 4.19, "asymmetry": 0.45}, "C2": {"Vzz_1e21_V_per_m2": 0.76, "asymmetry": 0.56}, "C3": {"Vzz_1e21_V_per_m2": 0.68, "asymmetry": 0.46}, "C4": {"Vzz_1e21_V_per_m2": 4.0, "asymmetry": 0.46}, "C5": {"Vzz_1e21_V_per_m2": -0.55, "asymmetry": 0.94}, "O1": {"Vzz_1e21_V_per_m2": -10.1, "asymmetry": 0.92, "isotope": "17O", "quadrupole_coupling_size_MHz": 6.25, "highest_NQR_line_MHz": 1.67}, "O2": {"Vzz_1e21_V_per_m2": -11.0, "asymmetry": 0.7, "isotope": "17O", "quadrupole_coupling_size_MHz": 6.78, "highest_NQR_line_MHz": 1.89}, "O3": {"Vzz_1e21_V_per_m2": -10.7, "asymmetry": 0.85, "isotope": "17O", "quadrupole_coupling_size_MHz": 6.63, "highest_NQR_line_MHz": 1.8}, "O4": {"Vzz_1e21_V_per_m2": 10.3, "asymmetry": 0.99, "isotope": "17O", "quadrupole_coupling_size_MHz": 6.35, "highest_NQR_line_MHz": 1.68}, "O5": {"Vzz_1e21_V_per_m2": -11.6, "asymmetry": 0.83, "isotope": "17O", "quadrupole_coupling_size_MHz": 7.2, "highest_NQR_line_MHz": 1.96}, "O6": {"Vzz_1e21_V_per_m2": -12.6, "asymmetry": 0.7, "isotope": "17O", "quadrupole_coupling_size_MHz": 7.81, "highest_NQR_line_MHz": 2.17}, "O7": {"Vzz_1e21_V_per_m2": -14.2, "asymmetry": 0.48, "isotope": "17O", "quadrupole_coupling_size_MHz": 8.81, "highest_NQR_line_MHz": 2.54}}}, "structure": {"cell": {"a": 7.569, "b": 7.818, "c": 7.77, "alpha": 85.07, "beta": 81.72, "gamma": 70.67}, "sites": [["Mn", "2i", 0.2207, 0.1571, 0.1176], ["H", "2i", 0.0157, 0.3519, 0.8566], ["H", "2i", 0.0624, 0.8149, 0.089], ["H", "2i", 0.1898, 0.0932, 0.7359], ["H", "2i", 0.1937, 0.9201, 0.6477], ["H", "2i", 0.2048, 0.4515, 0.4888], ["H", "2i", 0.3001, 0.3737, 0.6835], ["H", "2i", 0.3165, 0.0908, 0.4469], ["H", "2i", 0.3031, 0.5795, 0.9399], ["H", "2i", 0.3434, 0.5208, 0.1542], ["H", "2i", 0.3663, 0.6836, 0.4412], ["H", "2i", 0.4435, 0.6331, 0.6465], ["H", "2i", 0.5081, 0.0779, 0.3279], ["C", "2i", 0.0787, 0.6237, 0.698], ["C", "2i", 0.2511, 0.4956, 0.5998], ["C", "2i", 0.405, 0.5677, 0.0303], ["C", "2i", 0.4101, 0.756, 0.0552], ["C", "2i", 0.411, 0.5725, 0.5382], ["O", "2i", 0.0405, 0.44, 0.2106], ["O", "2i", 0.0491, 0.7928, 0.6915], ["O", "2i", 0.0525, 0.2221, 0.9003], ["O", "2i", 0.2509, 0.88, 0.0826], ["O", "2i", 0.2629, 0.0074, 0.6456], ["O", "2i", 0.3694, 0.1289, 0.3319], ["O", "2i", 0.4356, 0.2166, 0.9473]], "relaxed_in": "r²SCAN+rVV10", "starting_structure": "a measured one from the Crystallography Open Database"}, "ground_state": {"method": "r²SCAN+rVV10", "program": "dft", "energy_above_hull_meV_per_atom": 67, "magnetic_order": "antiferromagnetic"}, "notes_on_the_results": {"notes": ["By Löwdin's projections, Mn's d orbitals hold 5.22 electrons, and dxy + dx²−y² − (dxz + dyz)/2 − dz² is −0.01, with z along the axis of Vzz. These counts move charge from anions to cations, so they compare only between sites with like neighbours, and to about 0.03 electron. A positive imbalance makes Vzz more positive, but uneven p orbitals, which aren't counted, often outweigh it.", "Where the asymmetry is near 1, Vzz's sign and axis say little.", "The remaining notes are on the crystal's structure and ground state.", "Its volume ends 5% smaller than in the measured structure from which it began. The calculation leaves out thermal and zero-point expansion."]}, "run_times": {"this_property": ["r²SCAN+rVV10 single point with electric field gradients (50 atoms, 120 k-points, spin-polarised): 1.8 min on 16 vCPUs (AMD EPYC).", "r²SCAN+rVV10 single point (50 atoms, 120 k-points, spin-polarised): 2.4 min on 16 vCPUs (AMD EPYC).", "Together these used 67 vCPU-minutes."]}}